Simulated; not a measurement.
{"formula": "Mg3Ir", "space_group": "P6_3/mmc", "property": "shifts of the vibrations at Γ with pressure", "method": {"name": "harmonic modes at Γ, from force constants by perturbation theory in r²SCAN, in cells with 2% less and more volume, with the shape and atoms relaxed", "program": "The DFT code, with our own scripts for the modes and their slopes", "known_error": "In our only test on a metal, Sb, the slope was nearly twice the measured one, while in 14 insulators without moments, half of 62 measured slopes, all under 10 cm⁻¹ per GPa, were met within 0.4."}, "notes": ["A Grüneisen parameter is −d ln ν/d ln V, and a slope is that times the frequency over the bulk modulus, both at zero pressure and 0 K.", "In our tests, two codes' Grüneisen parameters differed by up to 0.15 for lines above 170 cm⁻¹, and mostly by up to 0.4 for those from 90 to 150, and none under 90 was compared. For a line near 90 cm⁻¹ that pressure softens fast, they were −5.9 and −4.4.", "In our tests on 20 non-magnetic metals in r²SCAN, 1.5 times the k-points along each axis changed the highest line's Grüneisen parameter by 3% or less in 18, and by 10 and 14% in the other two.", "The k-points can move a metal's low modes far: in our tests a denser mesh raised one by half in one metal, and made a large imaginary one real in another.", "Wavevectors q are in the reciprocal axes of the conventional cell.", "The values leave out spin–orbit coupling.", "The remaining notes are on the crystal's structure and ground state.", "A real form can lie above another if it is made at high pressure or temperature. DFT can also misrank two forms, as r²SCAN puts rutile above anatase, and hcp Co above bcc."], "caution": "Some of these results are doubtful; see the notes after them.", "structure": {"cell": {"a": 4.551, "c": 8.207}, "sites": [["Mg", "2b", 0, 0, 0.25], ["Mg", "4f", "1/3", "2/3", 0.5779], ["Ir", "2c", "1/3", "2/3", 0.25]], "relaxed_in": "r²SCAN", "starting_structure": "a calculated one from the Materials Project"}, "values": {"highest_mode_slope_cm-1_per_GPa": 5.7, "highest_mode_gruneisen_parameter": 1.38, "least_gruneisen_parameter_of_modes_from_50_cm-1": -0.1, "modes": [{"frequency_cm-1": 67, "symmetry": "E2g", "allowed_in": "Raman", "gruneisen_parameter": 1.2, "slope_cm-1_per_GPa": 1.0, "kinetic_energy_and_motion": "Ir 93%"}, {"frequency_cm-1": 110, "symmetry": "B1g", "allowed_in": "neither Raman nor infrared", "gruneisen_parameter": 1.3, "slope_cm-1_per_GPa": 1.7, "kinetic_energy_and_motion": "Ir 95%"}, {"frequency_cm-1": 144, "symmetry": "B1g", "allowed_in": "neither Raman nor infrared", "gruneisen_parameter": 0.1, "slope_cm-1_per_GPa": 0.1, "kinetic_energy_and_motion": "Mg 99%"}, {"frequency_cm-1": 146, "symmetry": "A2u", "allowed_in": "infrared", "gruneisen_parameter": -0.1, "slope_cm-1_per_GPa": -0.2, "kinetic_energy_and_motion": "Mg 86%"}, {"frequency_cm-1": 148, "symmetry": "E2u", "allowed_in": "neither Raman nor infrared", "gruneisen_parameter": 1.6, "slope_cm-1_per_GPa": 2.9, "kinetic_energy_and_motion": "Mg 100%"}, {"frequency_cm-1": 148, "symmetry": "E1u", "allowed_in": "infrared", "gruneisen_parameter": 2.2, "slope_cm-1_per_GPa": 4.0, "kinetic_energy_and_motion": "Mg 76%, Ir 24%"}, {"frequency_cm-1": 214, "symmetry": "A2u", "allowed_in": "infrared", "gruneisen_parameter": 2.39, "slope_cm-1_per_GPa": 6.2, "kinetic_energy_and_motion": "Mg 87%"}, {"frequency_cm-1": 225, "symmetry": "E2g", "allowed_in": "Raman", "gruneisen_parameter": 1.66, "slope_cm-1_per_GPa": 4.5, "kinetic_energy_and_motion": "Mg 96%"}, {"frequency_cm-1": 251, "symmetry": "B1g", "allowed_in": "neither Raman nor infrared", "gruneisen_parameter": 1.79, "slope_cm-1_per_GPa": 5.4, "kinetic_energy_and_motion": "Mg 96%"}, {"frequency_cm-1": 256, "symmetry": "E1g", "allowed_in": "Raman", "gruneisen_parameter": 1.28, "slope_cm-1_per_GPa": 4.0, "kinetic_energy_and_motion": "Mg 100%"}, {"frequency_cm-1": 308, "symmetry": "B2u", "allowed_in": "neither Raman nor infrared", "gruneisen_parameter": 1.67, "slope_cm-1_per_GPa": 6.2, "kinetic_energy_and_motion": "Mg 100%"}, {"frequency_cm-1": 324, "symmetry": "E1u", "allowed_in": "infrared", "gruneisen_parameter": 1.51, "slope_cm-1_per_GPa": 5.9, "kinetic_energy_and_motion": "Mg 97%"}, {"frequency_cm-1": 335, "symmetry": "A1g", "allowed_in": "Raman", "gruneisen_parameter": 1.56, "slope_cm-1_per_GPa": 6.3, "kinetic_energy_and_motion": "Mg 100%"}, {"frequency_cm-1": 340, "symmetry": "E2g", "allowed_in": "Raman", "gruneisen_parameter": 1.38, "slope_cm-1_per_GPa": 5.7, "kinetic_energy_and_motion": "Mg 98%"}], "bulk_modulus_GPa": 83, "percent_change_of_axes_for_1_percent_of_volume": {"a": 0.32, "c": 0.37}}, "ground_state": {"method": "r²SCAN", "program": "dft", "energy_above_hull_meV_per_atom": 16, "magnetic_order": "none"}, "notes_on_the_results": {"notes": ["If it's really a metal, free electrons largely hide the infrared lines.", "Its harmonic spectrum, by frozen waves, has a mode of 61i cm⁻¹ at q = (1/4, 1/4, 0), so the crystal may distort at 0 K, and all of this is for the undistorted structure.", "The remaining notes are on the crystal's structure and ground state.", "The crystal lies 16 meV per atom above another structure of this formula, one from the Materials Project in space group P6_3cm."]}, "run_times": {"this_property": ["r²SCAN relaxation in a fixed cell, 5 runs (8 atoms, 726 k-points): from 4 s to 7 s (both of those: 1 step) on 16 vCPUs (AMD EPYC), summing to 30 s.", "r²SCAN DFPT Γ-point phonons with their ground state, 3 runs (8 atoms, 726 k-points): 2.6 to 4.7 min each on 16 vCPUs, summing to 11 min.", "Together these used 3.0 vCPU-hours."]}}